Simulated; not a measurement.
{"formula": "Sc6Ni7Zn16", "space_group": "Fm-3m", "property": "orbital make-up of the electronic states", "method": {"name": "r²SCAN, with Löwdin's projections of the states", "program": "our DFT code", "known_error": "In our tests on 61 crystals, our DFT code and VASP agreed within 0.05 eV on a centre and 1 point on a share nine times in ten, but another choice of orbitals often changes a share by 10 to 60% of itself, and typically moves a centre by 0.1 eV, or by 0.3 for an early metal's d and 0.7 for a metal's p."}, "notes": ["Our DFT code projects the states on free atoms' orbitals, made orthogonal by Löwdin's method, and our own script averages over energy, so counts and shares are approximate.", "A shell's centre is the mean energy of the middle 80% of its filled states, over all its element's atoms, and its marks are the means around their 10% and 90% points. Its count includes its share of the bonds, so a formally empty shell has one too.", "In our tests against measurement (in arXiv:1505.05245 and arXiv:2007.11150), r²SCAN put the d states of Zn and Cd 1.6 to 3.2 eV too high.", "Energies are from the Fermi level, and states are counted down to −12 eV, or −17 for Sc 3d and Zn 3d. A shell may have gaps between its marks, so its centre is a mean and needn't be a level. Weight in a distant band can pull a mark far out, and the centre too.", "Densities of states are of both spins, and are converged to about 5%, except beside narrow peaks and in dips. Those at the Fermi level are averaged over about 0.1 eV, so beside a steep edge they take in its tail.", "The rest of the states lies in shells that aren't named, such as most elements' outer s, or in no orbital, as between the atoms. Most metals' empty p shells aren't projected on, so their neighbours' counts and shares take in part of that weight.", "The d shell of Sc is wide enough to take in part of the neighbours' states, so its weight in the filled states and at the Fermi level can be too high."], "values": {"filled_shells": {"Sc 3d": {"electrons_per_atom": 2.1, "centre_eV": -1.75, "lower_mark_eV": -5.3, "upper_mark_eV": -0.2}, "Ni 3d": {"electrons_per_atom": 9.0, "centre_eV": -1.78, "lower_mark_eV": -3.0, "upper_mark_eV": -0.9}, "Zn 3d": {"electrons_per_atom": 10.0, "centre_eV": -7.42, "lower_mark_eV": -7.9, "upper_mark_eV": -7.0}}, "states_at_the_fermi_level_per_eV_per_atom": 0.57, "mean_states_per_eV_per_atom_in_ranges_from_the_fermi_level": {"−1.5 to 0 eV": 0.77, "−0.3 to 0 eV": 0.63, "0 to 0.3 eV": 0.6, "0 to 1.5 eV": 0.53}, "shares_at_the_fermi_level_percent": {"Sc 3d": 39, "Ni 3d": 24, "Zn 3d": 1, "the rest": 35}, "states_at_the_fermi_level_per_eV_per_atom_of_its_element": {"Sc 3d": 1.08, "Ni 3d": 0.57, "Zn 3d": 0.012}}, "structure": {"cell": {"a": 11.902}, "sites": [["Sc", "24e", 0.2919, 0, 0], ["Ni", "4a", 0, 0, 0], ["Ni", "24d", 0, 0.25, 0.25], ["Zn", "32f", 0.1196, 0.1196, 0.1196], ["Zn", "32f", 0.3324, 0.3324, 0.3324]], "relaxed_in": "r²SCAN", "starting_structure": "a guess, made by putting other elements into another crystal's structure, and relaxing or resizing it with learned potentials"}, "ground_state": {"method": "r²SCAN", "program": "our DFT code", "energy_above_hull_meV_per_atom": 5, "magnetic_order": "none"}, "notes_on_the_results": {"notes": ["Within 1.5 eV of the Fermi level the density of states, per eV and atom and averaged over about 0.1 eV, is highest (2.16) at the lower end of that range. Within 1.5 eV of the Fermi level it is lowest (0.38) at +0.45 eV."]}, "run_times": {"this_property": ["Our DFT code, r²SCAN single point with density of states (29 atoms, 5×5×5 k-mesh, 10×10×10 k-mesh for the density of states): 57 s on 16 vCPUs (Intel Xeon)."]}}